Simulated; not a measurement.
{"formula": "Cu2ZnGeSe4", "space_group": "I-4", "property": "an insulator's quasiparticle gap, as photoemission measures it", "method": {"name": "G₀W₀, starting from the crystal as relaxed in r²SCAN", "program": "dft", "settings": {"start": "HSE06"}, "as_run": ["G₀W₀ from HSE06, by the DFT code, on the structure that r²SCAN relaxed in the DFT code, with the screening's full dependence on frequency and without spin–orbit coupling or phonons."], "by_quantity": ["band gap, least direct gap: G₀W₀ from HSE06"], "in_general": "One step of many-body perturbation theory corrects a starting functional's band edges for screened exchange and correlation. Excitons, phonons and spin–orbit coupling, which usually lower absorption edges, are left out. Started from r²SCAN it averaged 0.1 eV above 24 simple solids' measured gaps, and started from HSE06 0.3, scattering by 0.2. Those tests extrapolated the basis, where this calculation takes the DFT code's correction for it, and their errors needn't hold where compact d or f levels form a band edge. The DFT code calculates the quasiparticle levels. Our own scripts extrapolate them in k-points, apply the DFT code's correction for the incomplete basis, interpolate the corrections onto the crystal's denser bands, and for heavy atoms may estimate spin–orbit coupling from its effect in r²SCAN."}, "notes": ["G₀W₀ from HSE06, by the DFT code, on the structure that r²SCAN relaxed in the DFT code, with the screening's full dependence on frequency and without spin–orbit coupling or phonons."], "caution": "Some of these results are doubtful; see the notes after them.", "values": {"band_gap_by_G₀W₀_from_HSE06_in_eV": 1.37, "least_direct_gap_by_G₀W₀_from_HSE06_in_eV": 1.37, "excess_of_the_least_direct_gap_over_the_band_gap_by_G₀W₀_from_HSE06_in_eV": 0}, "structure": {"cell": {"a": 5.599, "c": 11.109}, "sites": [["Cu", "2a", 0, 0, 0], ["Cu", "2c", 0, 0.5, 0.25], ["Zn", "2b", 0, 0, 0.5], ["Ge", "2d", 0, 0.5, 0.75], ["Se", "8g", 0.2462, 0.2452, 0.1256]], "relaxed_in": "r²SCAN", "starting_structure": "a calculated one from the Open Quantum Materials Database"}, "notes_on_the_results": {"notes": ["Band gap by G₀W₀: 1.37 eV, direct, at Γ.", "In HSE06, G₀W₀'s two edge states lie 1.06 eV apart. With bare exact exchange in place of HSE06's exchange and correlation they would lie 7.6 eV apart, so screening takes back 6.2 eV. The quasiparticles' weights Z are 0.75 at the top and 0.79 at the bottom.", "Convergence: 75 k-points, with the screening and the empty bands cut off at 100 eV, give an unconverged 1.08 eV between the final edge states. Extrapolating the mesh, from 32 and 75 points, changes that by +0.04 eV. The DFT code's own correction for the incomplete basis, taken from two further runs on that finer mesh, one without it and one with it and with the program's own choice of bands and screening cutoff, changes those states' separation by +0.25 eV. The numerical error is about ±0.25 eV, mostly from the basis. That error's share from the basis isn't measured for this crystal, but is taken as 40% of the correction, and at least 0.25 eV.", "The compact d levels of Cu and Zn converge very slowly with the basis in GW, so where they form a band edge, the gap rests on the DFT code's correction for that basis, and may be off by a few tenths of an eV. But its accuracy isn't established for Zn, where the error may be larger. Spin–orbit coupling narrows r²SCAN's gap by 0.03 eV."], "on_the_method": {"caveats": ["The compact d levels of Cu and Zn converge very slowly with the basis in GW, so where they form a band edge, the gap rests on the DFT code's correction for that basis, and may be off by a few tenths of an eV. But its accuracy isn't established for Zn, where the error may be larger.", "The numerical error is about ±0.25 eV, mostly from the basis. That error's share from the basis isn't measured for this crystal, but is taken as 40% of the correction, and at least 0.25 eV."], "uncertainty_of_the_calculation": {"band gap": "0.25 eV"}}}, "run_times": {"this_calculation": ["G₀W₀@HSE06 quasiparticle energies with their ground state, 2 runs (8 atoms, 459 bands, 100 eV screening cutoff): 24 s (32 k-points) and 49 s (75 k-points) on 16 vCPUs (AMD EPYC).", "G₀W₀@HSE06 quasiparticle energies without the basis correction, with their ground state (8 atoms, 75 k-points, 459 bands, 100 eV screening cutoff): 5.0 min on 16 vCPUs (Intel Xeon).", "G₀W₀@HSE06 quasiparticle energies with the basis correction, with their ground state (8 atoms, 75 k-points, 306 bands, 100 eV screening cutoff): 2.0 min on 16 vCPUs (Intel Xeon).", "r²SCAN single point with band energies, 2 runs (8 atoms): 7 s (128 k-points, bands at 12 k-points) and 8 s (5×5×5 k-mesh, bands at 7 k-points) on 4 vCPUs (AMD EPYC).", "r²SCAN+SOC single point with band energies, 2 runs (8 atoms, 5×5×5 k-mesh): 11 s (with a search for the band edges over many further k-points) and 12 s (bands at 7 k-points) on 16 vCPUs (AMD EPYC).", "Together these used 2.3 vCPU-hours."]}}